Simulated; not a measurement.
{"film": "amorphous InGaZnO₄ of low density (5.24 g/cm³)", "defect": "two H in an oxygen vacancy", "method": "Plane-wave PAW DFT in VASP 6.6.1, with the potentials In_d, Ga_d_GW, Zn, O and H, at 450 eV, in a periodic amorphous cell of about 72 metal atoms, made self-consistent at the one k-point (¼, ¼, ¼). Each run begins with a rough one in PBEsol, which in a charged cell gives a BRMIX warning, as it starts from neutral atoms. Every run is a single point at a structure that r²SCAN relaxed in our DFT code, in a cell that a learned potential had quenched. A defect's structure is a minimum from a search about one site. It needn't be the lowest there, nor its charge the stable one. The cell has one defect for about 100 O, and a uniform background cancels any charge. Its O are matched to the perfect film's by the least movement, which also names any vacant site, and a distance from the defect is from the nearest of that site and its H. r²SCAN and LAK are meta-GGAs, and HSE06 is a screened hybrid. A quadrupole coupling, as NMR sees it, is C_Q = eQV_zz/h, where V_zz is the largest principal value in size of the electric field gradient at the nucleus, with the atoms at rest and no spin. η is that tensor's asymmetry, from 0 to 1, and near 1 the sign of C_Q means little. Q is 2.85783 for ²H, −25.58 for ¹⁷O, 772 for ¹¹⁵In, 107 for ⁷¹Ga and 122 for ⁶⁷Zn, in mb (Pyykkö, Mol. Phys. 116, 1328, 2018), the last good to 8%. The cores are frozen, so their polarisation is left out. The atoms described are any H, any hydroxyl's O, the nearest metal to any H on metal and, where electrons are trapped, the nearby metal or pair of metals whose spheres gain most s electrons in r²SCAN. Beside an H, those must also match the metals that hold the electrons in our DFT code. If that leaves no O or no metal, the most changed one is added, which is that within 4 Å whose 1s level the defect moves most, up or down. In, Ga and Zn count as bonded to O within 2.65, 2.35 and 2.5 Å, and to H within 2.45, 2.2 and 2.25, and H to O within 1.3.", "film's_making": "The film is modelled by 8 cubic, periodic and stoichiometric cells of 168 atoms, with no surface and no hydrogen of their own. A learned potential cooled each from a melt, at 10 K/ps from 1,900 to 700 K, in a swollen box that it then released, which left it less dense, with wider voids. r²SCAN relaxed the cells to zero pressure, though a cube keeps a shear stress of about 1 GPa, and aged them: it put a vacancy (neutral, and +2) or a proton at each O, or a hydride beside each metal atom, relaxed, undid that and relaxed again, and kept any form that was over 0.04 eV lower with no O–O or metal–metal bond. A wider search can still find lower ones. A sputtered or ALD film isn't made so, and its structure may differ.", "known_errors": "Against PySCF's r²SCAN with all electrons in 11 small molecules, the gradients at In, Ga and Zn were on average 10 to 12% too small with the usual potentials, and 2 to 4% with semicore ones, which free the next s and p shells. With either they were about 4% too small at O, and 3% too large at H. In four cells of amorphous InGaZnO₄, semicore potentials raised In's by 10%, Ga's by 9% and Zn's by 4%. No value here is corrected for that. In five defects' cells with the usual potentials, a cutoff of 600 eV or four k-points moved an element's in r²SCAN by under 1% on average. No larger cell was tried, and no second code has repeated a film.", "lab_check": "Against seven measured couplings of Zn, Ga and O in crystalline oxides and hydroxides, r²SCAN's median miss was 20%, which misses our bar of 15%, LAK's 20% and HSE06's 18%. r²SCAN's were 20 to 26% too small at three Ga, 43% at the one Zn, and up to 17% too large at three O. With semicore potentials, which we tried afterwards, its median miss was 18%. We found none at In or H, or in a film.", "series": "Quadrupole couplings: pairs of H in oxygen vacancies in amorphous InGaZnO₄ of low density (5.24 g/cm³)", "cell": {"name": "cell 4, site 124", "atoms_with_no_defect": "In24 Ga24 Zn24 O96", "side_Å": 13.5, "film's_density_g/cm³": 5.24}, "charge": "+2", "hydrogen_is": "one H on metal and a hydroxyl", "metals_about_the_vacant_site_in_the_perfect_film": "In2Zn2", "atoms_within_4_Å_of_the_defect_or_described_below,_by_their_numbers_in_this_cell,_xyz_in_Å": "the vacant site: 0.31 -0.14 0.34; H 167: 0.00 0.00 0.00; H 168: 3.78 1.27 0.65; O 90: 4.52 0.68 0.97; Zn 52: 0.22 -0.76 -1.42; O 97: 2.41 2.03 -0.11; Zn 51: 0.79 1.72 0.96; In 0: -1.82 -0.14 1.24; Ga 41: 4.51 -0.90 -0.05; In 6: 4.38 0.61 3.12; O 134: 1.80 0.69 2.34; In 2: 2.83 1.16 -1.89; In 1: 1.98 -1.43 2.06; O 77: -0.99 1.76 1.87; O 145: 4.49 -0.10 -1.75; O 132: -0.11 -1.40 2.95; Zn 63: 2.49 3.94 0.22; O 83: 2.87 -1.69 0.07; O 131: -1.80 -2.25 0.90; O 162: -1.40 -1.22 -2.44; O 157: -3.10 0.31 -0.36; O 136: 1.42 0.00 -2.85; O 138: 5.54 2.32 3.20; O 166: 1.05 -3.22 1.34; O 88: 0.69 -2.71 -1.81; Ga 24: -2.60 0.12 -2.11; O 84: 3.70 4.56 1.57; Ga 40: -0.58 -3.00 2.07; O 78: 3.81 -1.33 3.04; O 161: 0.30 3.74 0.39; O 130: -1.99 1.76 -2.72; O 81: 3.20 2.04 4.33; In 17: 3.82 3.87 3.48; O 137: 5.69 -2.08 0.74; O 165: 5.86 4.16 -0.85; O 153: -6.37 1.08 -1.43; Zn 70: -6.35 2.70 2.18; In 21: 2.08 -3.62 -0.46", "nuclei": [{"nucleus": "²H of atom 167", "is": "an H on metal", "neighbours_(and_how_many_O_each_metal_has)": "Zn at 1.63 Å (3 O), Zn at 2.13 Å (4 O), In at 2.21 Å (4 O); nearest O at 2.75 and 3.02 Å", "C_Q_MHz": {"r²SCAN": 0.056, "LAK": 0.057, "HSE06": 0.057}, "η": {"r²SCAN": 0.34, "LAK": 0.35, "HSE06": 0.35}}, {"nucleus": "²H of atom 168", "is": "a hydroxyl's H", "neighbours_(and_how_many_O_each_metal_has)": "nearest O at 0.993 and 1.75 Å; its O has Ga at 1.88 Å (4 O), In at 2.15 Å (5 O)", "C_Q_MHz": {"r²SCAN": 0.211, "LAK": 0.209, "HSE06": 0.211}, "η": {"r²SCAN": 0.13, "LAK": 0.14, "HSE06": 0.13}}, {"nucleus": "¹⁷O of atom 90", "is": "a hydroxyl's O", "neighbours_(and_how_many_O_each_metal_has)": "Ga at 1.88 Å (4 O), In at 2.15 Å (5 O); H at 0.993 Å", "from_the_defect_Å": 0.99, "in_the_perfect_film": "Ga at 1.83 Å (4 O), In at 2.09 Å (5 O), In at 2.19 Å (5 O)", "moved_from_there_Å": 1.34, "in_the_perfect_film_in_r²SCAN": {"C_Q_MHz": 3.31, "η": 0.64}, "C_Q_MHz": {"r²SCAN": 5.96, "LAK": 5.79, "HSE06": 6.08}, "η": {"r²SCAN": 0.77, "LAK": 0.88, "HSE06": 0.74}}, {"nucleus": "⁶⁷Zn of atom 52", "is": "the nearest metal to an H on metal", "neighbours": "O at 1.97, 2.00 and 2.04 Å; H at 1.63 Å; nearest metal Zn at 2.67 Å", "from_the_defect_Å": 1.63, "in_the_perfect_film": "O at 1.96, 1.96, 2.01 and 2.02 Å; nearest metal Zn at 2.89 Å", "moved_from_there_Å": 0.28, "in_the_perfect_film_in_r²SCAN": {"C_Q_MHz": 14.0, "η": 0.9}, "C_Q_MHz": {"r²SCAN": -14.4, "LAK": -14.7, "HSE06": -15.2}, "η": {"r²SCAN": 0.96, "LAK": 0.97, "HSE06": 0.93}}], "other_atoms_within_4_Å": {"columns": "the atom (and its neighbours), its distance from the defect in Å, C_Q in MHz in the perfect film in r²SCAN, the same here in r²SCAN, LAK and HSE06, and η here in r²SCAN", "rows": ["O 97 (InZn2, was In2Zn2) 1.74 -2.12 -4.00 3.74 -4.23 1.00", "Zn 51 (4 O and 1 H, was 5 O) 2.02 22.3 39.8 40.4 39.8 0.41", "In 0 (4 O and 1 H, was 6 O) 2.21 -118 167 166 176 0.75", "Ga 41 (4 O) 2.39 24.8 13.2 13.2 13.8 0.45", "In 6 (5 O) 2.62 -244 -390 -388 -414 0.99", "O 134 (InGaZn, was In2GaZn) 2.63 1.98 3.88 3.66 4.00 0.76", "In 2 (4 O, was 5 O) 2.72 167 -107 -106 -115 0.89", "In 1 (5 O) 2.72 315 255 249 268 0.80", "O 77 (In3Zn) 2.75 3.12 3.30 2.92 3.53 0.33", "O 145 (InGa2, was In2GaZn) 2.85 -2.41 5.94 5.46 6.15 0.24", "O 132 (InGa2, was In2Ga2) 2.92 2.54 -2.43 -2.23 -2.57 0.81", "Zn 63 (4 O) 3.00 31.9 33.1 33.7 33.5 0.09", "O 83 (In2Ga, was InGaZn) 3.01 4.73 4.00 3.76 4.24 0.35", "O 131 (In2Ga) 3.02 5.23 4.88 4.48 5.14 0.23", "O 162 (GaZn3) 3.07 -2.92 2.97 -2.79 3.14 0.99", "O 157 (InGaZn) 3.13 5.85 5.91 5.41 6.15 0.15", "O 136 (InZn3) 3.18 2.26 2.73 2.43 2.91 0.55", "O 138 (In2Zn2, was In2Zn) 3.28 4.47 -1.94 -1.80 -2.01 0.70", "O 166 (In2Ga) 3.32 5.32 4.76 4.43 4.99 0.25", "O 88 (InZn3, was InZn2) 3.33 4.35 2.12 1.97 2.22 0.74", "Ga 24 (4 O) 3.35 14.0 12.2 12.2 12.6 0.51", "O 84 (In2Zn) 3.41 6.19 6.24 5.77 6.52 0.32", "Ga 40 (4 O) 3.46 21.4 16.6 16.7 17.2 0.12", "O 78 (In2Zn, was In2GaZn) 3.53 -1.64 4.72 4.42 4.91 0.35", "O 161 (In2Zn2) 3.77 3.50 4.49 4.03 4.76 0.33", "O 130 (InGaZn) 3.80 5.48 5.63 5.21 5.85 0.35", "O 81 (In2Ga, was InGaZn) 3.81 4.10 -2.73 -2.51 -2.89 0.50", "In 17 (5 O) 3.85 -229 242 239 257 0.91", "O 137 (Ga2Zn) 3.86 4.99 5.74 5.35 5.88 0.52", "O 165 (InGa2) 3.87 4.33 4.29 4.02 4.47 0.56", "O 153 (Ga2Zn) 3.94 6.11 5.75 5.36 5.95 0.26", "Zn 70 (4 O) 3.96 22.9 28.5 28.9 28.8 0.58", "In 21 (5 O) 3.99 213 282 276 298 0.28"]}, "run_times": ["r²SCAN ground state, with core levels and field gradients, in VASP, 2 runs (168 to 169 atoms): 655 to 886 s each on 16 vCPUs (AMD EPYC).", "LAK ground state, with core levels and field gradients, in VASP (169 atoms): 839 s on 16 vCPUs (AMD EPYC).", "HSE06 ground state, with core levels and field gradients, in VASP (169 atoms): 3,954 s on 16 vCPUs (AMD EPYC)."]}